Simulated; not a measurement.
{"material": "amorphous Sc₀.₆Si₀.₄O₁.₀₃N₀.₄₄ on SiGe₃", "family": "amorphous insulators on silicon, germanium and other cubic channels", "design": {"channel": "SiGe3", "host": "Sc", "guest": "Si", "share": 0.4, "nitrogen": 0.3}, "what": "one periodic stack of amorphous Sc₀.₆Si₀.₄O₁.₀₃N₀.₄₄ and SiGe₃(001), with two interfaces", "formula": "Sc33Ge64N29O66Si46", "method": "A stack is periodic, with two abrupt interfaces on SiGe₃(001), and has no native oxide, interlayer, hydrogen or fixed charge. The insulator has just enough extra anions to take the electrons of the faces' cut bonds. The channel is an unstrained, ordered cell of eight atoms, and not a random alloy. The insulator was melted and quenched between the faces by the learned potential PET-MAD, with every mass set to 25 u, under restraints that keep the channel whole, its back bonds free of anions, the anions apart and the film unpolarised. Then r²SCAN relaxed it for up to about eight steps at one k-point, with the channel's inner planes held, and lined up the two sides by the potentials at their atoms. The insulator's edges are medians over 6 cells of the glass alone, which PET-MAD quenched and r²SCAN relaxed. They are from PBE0 with 1/ε∞ of exact exchange, in one snapshot of PET-MAD's zero-point and 300 K vibrations. The channel's edges are HSE06's at r²SCAN's lattice, with the valence edge raised as spin–orbit coupling raises r²SCAN's. The code is our DFT code, but for the channel's lattice and spin–orbit shift and the glass's ε∞, which are VASP's.", "check_against_measurements": {"summary": "This method failed its check, against internal photoemission from one group on 12 channels and photoemission from seven groups on silicon. Between channels, a change in the insulator's conduction edge over the channel's valence edge was 0.68 eV off (root mean square), where 0.5 was allowed and predicting no change gives 0.70. A change of insulator was 0.69 eV off for electrons, against 0.64, and 0.87 for holes, against 0.92. Without silica, both were about twice as far off as predicting no change. Against internal photoemission, the conduction edges of insulators other than silica lay 0.5 eV too low on silicon, on average, and 0.5 eV too high on germanium. Barriers for holes were 0.7 eV too high on average, and Al₂O₃'s and HfO₂'s on silicon 0.9 to 2.3 eV too high. Nine of the alloy channels weren't compared, SiGe among them. The channel's gap, which the barrier for electrons subtracts, is unchecked, as are the density, the permittivity and the bonds.", "properties": {}}, "caveats": ["The potential feels no long-range field, and it sets where the ions near the interface end up, and so the interface's dipole. Melting eight pairs again in r²SCAN moved their mean barriers by up to 0.7 eV, and the standard errors leave that out.", "A stack has a gap if r²SCAN gives it over 0.3 eV at its one k-point. The others are averaged in, and the mean is unsound if they are the majority.", "By our own rule, a cell is partly crystallised if its cations' strongest Bragg peak is over half a perfect crystal's. Glassy ones have 0.15 to 0.4 of it, and some lie between.", "The hybrid's gaps of these glasses can miss those of real films by about 2 eV either way. Silica's is 9.9 eV against a measured 8.9 (Afanas'ev and Stesmans, 2000)."], "this_stack": {"electron_barrier_ev": 1.841, "hole_barrier_ev": 2.634, "r2scan_gap_at_one_k_point_ev": 0.727}, "mean_of_all_stacks": {"electron_barrier_ev": 2.571, "hole_barrier_ev": 1.9, "percent_with_a_gap": 70.0}, "partly_crystallised": false, "strongest_bragg_peak_of_the_cations": 0.207, "mean_atom_of_the_channel_faces": {"bonds_to_insulator_anions": 2.0, "bonds_to_insulator_cations": 0.125, "bonds_along_the_face": 0.0, "share_with_under_four_bonds": 0.0}, "largest_force_left_ev_angstrom": 0.059, "quench_ps": 13.8, "structure_from_learned_potential": {"lattice_angstrom": [[11.229, 0.0, 0.0], [0.0, 11.229, 0.0], [0.0, 0.0, 31.709]], "sites_fractional": [["Ge", 0.0169, 0.9832, 0.4464], ["Ge", 0.2984, 0.3068, 0.4436], ["Ge", 0.9915, 0.4875, 0.4359], ["Ge", 0.2013, 0.682, 0.459], ["Ge", 0.4979, 0.008, 0.4441], ["Ge", 0.7773, 0.2961, 0.4382], ["Ge", 0.4993, 0.5009, 0.4339], ["Ge", 0.7083, 0.7049, 0.446], ["Ge", 0.3794, 0.1356, 0.3976], ["Ge", 0.3567, 0.6277, 0.4], ["Ge", 0.8773, 0.1193, 0.4038], ["Ge", 0.8634, 0.6216, 0.3971], ["Si", 0.1339, 0.3767, 0.3966], ["Si", 0.1366, 0.8523, 0.4046], ["Si", 0.6309, 0.3822, 0.3915], ["Si", 0.6258, 0.8734, 0.4031], ["Si", 0.2476, 0.9965, 0.3582], ["Si", 0.2489, 0.5001, 0.3532], ["Si", 0.7498, 0.9966, 0.3579], ["Si", 0.7507, 0.5028, 0.3508], ["Ge", 0.0029, 0.2453, 0.3565], ["Ge", 0.0, 0.7509, 0.3568], ["Ge", 0.504, 0.2533, 0.3524], ["Ge", 0.4961, 0.7544, 0.3573], ["Ge", 0.1264, 0.1236, 0.3099], ["Ge", 0.3736, 0.3764, 0.3099], ["Ge", 0.1264, 0.6236, 0.3099], ["Ge", 0.3736, 0.8764, 0.3099], ["Ge", 0.6264, 0.1236, 0.3099], ["Ge", 0.8736, 0.3764, 0.3099], ["Ge", 0.6264, 0.6236, 0.3099], ["Ge", 0.8736, 0.8764, 0.3099], ["Ge", 0.0014, 0.9986, 0.2646], ["Ge", 0.2486, 0.2514, 0.2646], ["Ge", 0.0014, 0.4986, 0.2646], ["Ge", 0.2486, 0.7514, 0.2646], ["Ge", 0.5014, 0.9986, 0.2646], ["Ge", 0.7486, 0.2514, 0.2646], ["Ge", 0.5014, 0.4986, 0.2646], ["Ge", 0.7486, 0.7514, 0.2646], ["Ge", 0.3736, 0.1236, 0.2203], ["Ge", 0.3736, 0.6236, 0.2203], ["Ge", 0.8736, 0.1236, 0.2203], ["Ge", 0.8736, 0.6236, 0.2203], ["Si", 0.1264, 0.3764, 0.2203], ["Si", 0.1264, 0.8764, 0.2203], ["Si", 0.6264, 0.3764, 0.2203], ["Si", 0.6264, 0.8764, 0.2203], ["Si", 0.2486, 0.9986, 0.1771], ["Si", 0.2486, 0.4986, 0.1771], ["Si", 0.7486, 0.9986, 0.1771], ["Si", 0.7486, 0.4986, 0.1771], ["Ge", 0.0014, 0.2514, 0.1771], ["Ge", 0.0014, 0.7514, 0.1771], ["Ge", 0.5014, 0.2514, 0.1771], ["Ge", 0.5014, 0.7514, 0.1771], ["Ge", 0.1264, 0.1236, 0.1328], ["Ge", 0.3736, 0.3764, 0.1328], ["Ge", 0.1264, 0.6236, 0.1328], ["Ge", 0.3736, 0.8764, 0.1328], ["Ge", 0.6264, 0.1236, 0.1328], ["Ge", 0.8736, 0.3764, 0.1328], ["Ge", 0.6264, 0.6236, 0.1328], ["Ge", 0.8736, 0.8764, 0.1328], ["Ge", 0.0029, 0.9952, 0.0835], ["Ge", 0.2524, 0.2456, 0.09], ["Ge", 0.0014, 0.5027, 0.0875], ["Ge", 0.247, 0.7566, 0.0914], ["Ge", 0.5023, 0.004, 0.0868], ["Ge", 0.7598, 0.2384, 0.0834], ["Ge", 0.5119, 0.4955, 0.0887], ["Ge", 0.7496, 0.7562, 0.0824], ["Ge", 0.3715, 0.1265, 0.0422], ["Ge", 0.3825, 0.6355, 0.0541], ["Ge", 0.8861, 0.1093, 0.0307], ["Ge", 0.8882, 0.6295, 0.0372], ["Si", 0.1448, 0.3844, 0.0499], ["Si", 0.141, 0.8747, 0.0423], ["Si", 0.647, 0.382, 0.0434], ["Si", 0.6278, 0.8952, 0.0384], ["Si", 0.2774, 0.9687, 0.995], ["Si", 0.2669, 0.5167, 0.0109], ["Si", 0.7279, 0.0086, 0.9814], ["Si", 0.8034, 0.4665, 0.9987], ["Ge", 0.035, 0.2704, 0.9991], ["Ge", 0.0657, 0.7142, 0.997], ["Ge", 0.4674, 0.3118, 0.0079], ["Ge", 0.4756, 0.7712, 0.0049], ["Si", 0.8918, 0.3565, 0.6515], ["Sc", 0.1535, 0.6606, 0.7356], ["Sc", 0.9978, 0.0677, 0.5318], ["O", 0.4799, 0.248, 0.9561], ["Sc", 0.2682, 0.9981, 0.6025], ["N", 0.2717, 0.3844, 0.6727], ["O", 0.6979, 0.2897, 0.4876], ["O", 0.1314, 0.304, 0.9534], ["Si", 0.6695, 0.2466, 0.8466], ["O", 0.2294, 0.3889, 0.556], ["Si", 0.4017, 0.2221, 0.8634], ["N", 0.7171, 0.903, 0.9437], ["Si", 0.4916, 0.0782, 0.6581], ["O", 0.6835, 0.9084, 0.5556], ["O", 0.248, 0.7846, 0.5972], ["N", 0.9209, 0.9454, 0.6729], ["O", 0.9064, 0.3673, 0.9934], ["Si", 0.0083, 0.9161, 0.812], ["O", 0.6622, 0.1046, 0.8535], ["Sc", 0.1395, 0.1726, 0.7889], ["O", 0.4501, 0.6738, 0.8346], ["O", 0.3258, 0.5547, 0.7382], ["N", 0.7427, 0.3124, 0.8861], ["N", 0.3224, 0.3349, 0.8917], ["O", 0.2344, 0.6726, 0.6709], ["Si", 0.0439, 0.4555, 0.8112], ["N", 0.8978, 0.3807, 0.464], ["O", 0.5232, 0.2933, 0.8484], ["O", 0.5394, 0.573, 0.6948], ["Sc", 0.8118, 0.4822, 0.8866], ["O", 0.8978, 0.3434, 0.705], ["O", 0.9161, 0.688, 0.7489], ["O", 0.1144, 0.3981, 0.8539], ["Sc", 0.6706, 0.0728, 0.5315], ["Sc", 0.3085, 0.0416, 0.4967], ["O", 0.9513, 0.7044, 0.5581], ["N", 0.2866, 0.2134, 0.8246], ["O", 0.9698, 0.5258, 0.9156], ["O", 0.6773, 0.1273, 0.9571], ["O", 0.6448, 0.6045, 0.5901], ["Si", 0.6726, 0.4443, 0.7899], ["Si", 0.4614, 0.5415, 0.9469], ["O", 0.0564, 0.3413, 0.7794], ["Sc", 0.0519, 0.58, 0.5379], ["O", 0.6989, 0.3036, 0.7992], ["O", 0.3126, 0.8242, 0.8734], ["O", 0.2233, 0.0561, 0.9597], ["Si", 0.5505, 0.838, 0.6901], ["O", 0.1159, 0.5731, 0.795], ["N", 0.2479, 0.6754, 0.5174], ["O", 0.5485, 0.4669, 0.9158], ["Si", 0.5454, 0.4935, 0.5941], ["N", 0.4059, 0.4103, 0.4723], ["O", 0.8089, 0.7812, 0.6138], ["Si", 0.2567, 0.0638, 0.7025], ["O", 0.1239, 0.0515, 0.4816], ["Sc", 0.4886, 0.4989, 0.8551], ["O", 0.913, 0.9521, 0.7764], ["N", 0.9548, 0.9796, 0.5882], ["Si", 0.1661, 0.7002, 0.6273], ["Sc", 0.5941, 0.0237, 0.902], ["Sc", 0.9433, 0.1215, 0.6344], ["N", 0.6191, 0.2142, 0.5652], ["Si", 0.2536, 0.3553, 0.8448], ["N", 0.3561, 0.8493, 0.9756], ["O", 0.0699, 0.5173, 0.7112], ["Sc", 0.8379, 0.8428, 0.7354], ["N", 0.195, 0.1906, 0.7259], ["Sc", 0.6536, 0.3138, 0.9394], ["Sc", 0.864, 0.3196, 0.5248], ["N", 0.1734, 0.9968, 0.6639], ["O", 0.2957, 0.9218, 0.543], ["Si", 0.0672, 0.9, 0.6805], ["Sc", 0.2529, 0.7378, 0.9292], ["Sc", 0.8301, 0.5955, 0.5951], ["O", 0.6756, 0.5146, 0.8359], ["O", 0.9114, 0.4714, 0.5574], ["O", 0.4643, 0.7955, 0.7319], ["O", 0.4517, 0.7392, 0.5535], ["O", 0.5939, 0.6018, 0.4623], ["Sc", 0.5914, 0.7836, 0.5888], ["Sc", 0.8485, 0.6766, 0.8118], ["Si", 0.4465, 0.814, 0.8487], ["Sc", 0.5373, 0.284, 0.5126], ["N", 0.4227, 0.9149, 0.8097], ["O", 0.3019, 0.9684, 0.7377], ["Sc", 0.2499, 0.652, 0.8304], ["Si", 0.3156, 0.7788, 0.5488], ["O", 0.1569, 0.6343, 0.8846], ["Sc", 0.8452, 0.8343, 0.5349], ["Sc", 0.3596, 0.516, 0.5325], ["O", 0.2646, 0.2346, 0.4949], ["Sc", 0.3739, 0.5506, 0.6727], ["N", 0.837, 0.5039, 0.6526], ["O", 0.5459, 0.9806, 0.6911], ["O", 0.1272, 0.5783, 0.6039], ["N", 0.0796, 0.5775, 0.4725], ["O", 0.5251, 0.4854, 0.7827], ["Sc", 0.2892, 0.0027, 0.8469], ["Si", 0.3642, 0.8617, 0.7643], ["Sc", 0.0805, 0.3407, 0.7087], ["O", 0.5542, 0.8456, 0.8815], ["Si", 0.3848, 0.4569, 0.7687], ["O", 0.0432, 0.254, 0.534], ["Si", 0.186, 0.258, 0.5376], ["O", 0.2654, 0.7597, 0.7775], ["Si", 0.6567, 0.2548, 0.6141], ["N", 0.1175, 0.013, 0.8201], ["O", 0.5425, 0.6606, 0.9647], ["Sc", 0.1711, 0.4028, 0.6202], ["N", 0.1771, 0.5972, 0.9769], ["N", 0.0354, 0.3017, 0.6422], ["N", 0.3759, 0.1457, 0.6833], ["O", 0.0497, 0.79, 0.6397], ["O", 0.5196, 0.4474, 0.5457], ["N", 0.5963, 0.3907, 0.628], ["O", 0.3639, 0.9238, 0.4567], ["O", 0.9144, 0.4989, 0.8269], ["N", 0.4084, 0.0942, 0.8904], ["Si", 0.32, 0.2739, 0.7043], ["Sc", 0.6095, 0.6644, 0.7505], ["Si", 0.9152, 0.874, 0.6238], ["O", 0.9375, 0.9278, 0.4922], ["O", 0.4334, 0.0148, 0.617], ["O", 0.8419, 0.1362, 0.5243], ["O", 0.8006, 0.6741, 0.8853], ["O", 0.7652, 0.734, 0.4955], ["N", 0.3239, 0.4662, 0.8183], ["Sc", 0.6645, 0.4614, 0.6821], ["N", 0.3896, 0.4536, 0.9848], ["O", 0.3687, 0.6016, 0.9144], ["Sc", 0.6695, 0.751, 0.9194], ["O", 0.3974, 0.3304, 0.7438], ["N", 0.5083, 0.0967, 0.4935], ["Sc", 0.1296, 0.4725, 0.9215], ["O", 0.6019, 0.164, 0.65], ["O", 0.7454, 0.4784, 0.9523], ["Sc", 0.9864, 0.705, 0.8953], ["O", 0.2214, 0.1428, 0.5666], ["N", 0.8088, 0.2496, 0.6265], ["O", 0.0886, 0.8265, 0.7222], ["O", 0.679, 0.7874, 0.7058], ["Sc", 0.3042, 0.2075, 0.9403], ["O", 0.4085, 0.5385, 0.6063], ["N", 0.7298, 0.5099, 0.7474], ["O", 0.7179, 0.7626, 0.7855], ["N", 0.983, 0.79, 0.8373], ["O", 0.0676, 0.7851, 0.945], ["Sc", 0.8948, 0.5356, 0.7161], ["O", 0.5146, 0.7874, 0.6451]]}, "structure_after_r2scan": {"lattice_angstrom": [[11.229, 0.0, 0.0], [0.0, 11.229, 0.0], [0.0, 0.0, 31.709]], "sites_fractional": [["Ge", 0.0053, 0.9775, 0.445], ["Ge", 0.2852, 0.2981, 0.4404], ["Ge", 0.9854, 0.4797, 0.4374], ["Ge", 0.1902, 0.6788, 0.4597], ["Ge", 0.4842, 0.0077, 0.4456], ["Ge", 0.7735, 0.2932, 0.4345], ["Ge", 0.4935, 0.4945, 0.4292], ["Ge", 0.6981, 0.7002, 0.4446], ["Ge", 0.3745, 0.1314, 0.3967], ["Ge", 0.3476, 0.6253, 0.4002], ["Ge", 0.871, 0.1147, 0.4028], ["Ge", 0.8601, 0.6181, 0.3986], ["Si", 0.1254, 0.3758, 0.3952], ["Si", 0.1287, 0.8491, 0.405], ["Si", 0.6292, 0.3792, 0.3886], ["Si", 0.6165, 0.8718, 0.4045], ["Si", 0.2445, 0.9933, 0.3575], ["Si", 0.2453, 0.4973, 0.3524], ["Si", 0.7444, 0.9925, 0.3575], ["Si", 0.7504, 0.5026, 0.35], ["Ge", 0.9991, 0.2416, 0.3557], ["Ge", 0.9962, 0.7465, 0.3563], ["Ge", 0.5006, 0.2498, 0.3513], ["Ge", 0.4909, 0.7514, 0.3575], ["Ge", 0.1264, 0.1236, 0.3099], ["Ge", 0.3736, 0.3764, 0.3099], ["Ge", 0.1264, 0.6236, 0.3099], ["Ge", 0.3736, 0.8764, 0.3099], ["Ge", 0.6264, 0.1236, 0.3099], ["Ge", 0.8736, 0.3764, 0.3099], ["Ge", 0.6264, 0.6236, 0.3099], ["Ge", 0.8736, 0.8764, 0.3099], ["Ge", 0.0014, 0.9986, 0.2646], ["Ge", 0.2486, 0.2514, 0.2646], ["Ge", 0.0014, 0.4986, 0.2646], ["Ge", 0.2486, 0.7514, 0.2646], ["Ge", 0.5014, 0.9986, 0.2646], ["Ge", 0.7486, 0.2514, 0.2646], ["Ge", 0.5014, 0.4986, 0.2646], ["Ge", 0.7486, 0.7514, 0.2646], ["Ge", 0.3736, 0.1236, 0.2203], ["Ge", 0.3736, 0.6236, 0.2203], ["Ge", 0.8736, 0.1236, 0.2203], ["Ge", 0.8736, 0.6236, 0.2203], ["Si", 0.1264, 0.3764, 0.2203], ["Si", 0.1264, 0.8764, 0.2203], ["Si", 0.6264, 0.3764, 0.2203], ["Si", 0.6264, 0.8764, 0.2203], ["Si", 0.2486, 0.9986, 0.1771], ["Si", 0.2486, 0.4986, 0.1771], ["Si", 0.7486, 0.9986, 0.1771], ["Si", 0.7486, 0.4986, 0.1771], ["Ge", 0.0014, 0.2514, 0.1771], ["Ge", 0.0014, 0.7514, 0.1771], ["Ge", 0.5014, 0.2514, 0.1771], ["Ge", 0.5014, 0.7514, 0.1771], ["Ge", 0.1264, 0.1236, 0.1328], ["Ge", 0.3736, 0.3764, 0.1328], ["Ge", 0.1264, 0.6236, 0.1328], ["Ge", 0.3736, 0.8764, 0.1328], ["Ge", 0.6264, 0.1236, 0.1328], ["Ge", 0.8736, 0.3764, 0.1328], ["Ge", 0.6264, 0.6236, 0.1328], ["Ge", 0.8736, 0.8764, 0.1328], ["Ge", 0.0004, 0.9951, 0.0835], ["Ge", 0.25, 0.2464, 0.0902], ["Ge", 0.9993, 0.5037, 0.0875], ["Ge", 0.2468, 0.7569, 0.0916], ["Ge", 0.5012, 0.0038, 0.0863], ["Ge", 0.7581, 0.2379, 0.0832], ["Ge", 0.51, 0.4962, 0.0889], ["Ge", 0.749, 0.7559, 0.0824], ["Ge", 0.365, 0.1246, 0.0415], ["Ge", 0.3782, 0.6328, 0.0536], ["Ge", 0.8809, 0.1064, 0.0293], ["Ge", 0.8835, 0.6273, 0.036], ["Si", 0.14, 0.3838, 0.05], ["Si", 0.1379, 0.8732, 0.0424], ["Si", 0.6408, 0.3796, 0.0428], ["Si", 0.6239, 0.8908, 0.0376], ["Si", 0.2719, 0.9649, 0.994], ["Si", 0.2614, 0.5143, 0.0106], ["Si", 0.7202, 0.0028, 0.9799], ["Si", 0.7964, 0.4639, 0.9979], ["Ge", 0.0264, 0.2702, 0.0008], ["Ge", 0.0624, 0.7119, 0.9968], ["Ge", 0.4619, 0.308, 0.007], ["Ge", 0.4696, 0.7687, 0.0045], ["Si", 0.8773, 0.3534, 0.6524], ["Sc", 0.133, 0.6606, 0.7358], ["Sc", 0.9789, 0.0605, 0.5292], ["O", 0.473, 0.2442, 0.9552], ["Sc", 0.2375, 0.9916, 0.6007], ["N", 0.2546, 0.3844, 0.6745], ["O", 0.6783, 0.2872, 0.48], ["O", 0.123, 0.2996, 0.9548], ["Si", 0.6556, 0.2435, 0.8462], ["O", 0.1961, 0.3884, 0.5537], ["Si", 0.3886, 0.2187, 0.8642], ["N", 0.707, 0.8969, 0.9423], ["Si", 0.4683, 0.0733, 0.6543], ["O", 0.6737, 0.9063, 0.5545], ["O", 0.2298, 0.7776, 0.5962], ["N", 0.9015, 0.9416, 0.6717], ["O", 0.8983, 0.3641, 0.991], ["Si", 0.9976, 0.9117, 0.8117], ["O", 0.6473, 0.1014, 0.8526], ["Sc", 0.1262, 0.1693, 0.7892], ["O", 0.4371, 0.671, 0.8322], ["O", 0.3115, 0.5531, 0.7401], ["N", 0.7318, 0.308, 0.8854], ["N", 0.3083, 0.3301, 0.8925], ["O", 0.2137, 0.6713, 0.6711], ["Si", 0.0309, 0.4516, 0.8117], ["N", 0.886, 0.3752, 0.4642], ["O", 0.5097, 0.2911, 0.8492], ["O", 0.5259, 0.5668, 0.6958], ["Sc", 0.8008, 0.4787, 0.8866], ["O", 0.8853, 0.3433, 0.7058], ["O", 0.9022, 0.6867, 0.7489], ["O", 0.1007, 0.3939, 0.8543], ["Sc", 0.6565, 0.0683, 0.5306], ["Sc", 0.2883, 0.0426, 0.4975], ["O", 0.932, 0.6893, 0.5566], ["N", 0.2722, 0.2093, 0.8254], ["O", 0.961, 0.5216, 0.9148], ["O", 0.6673, 0.1203, 0.9552], ["O", 0.6191, 0.5978, 0.5874], ["Si", 0.6585, 0.4412, 0.7899], ["Si", 0.4549, 0.538, 0.9468], ["O", 0.0446, 0.3385, 0.7796], ["Sc", 0.028, 0.5576, 0.5394], ["O", 0.6836, 0.3002, 0.7987], ["O", 0.3017, 0.8206, 0.8729], ["O", 0.2158, 0.048, 0.9577], ["Si", 0.5338, 0.8367, 0.6897], ["O", 0.1017, 0.5694, 0.7953], ["N", 0.2485, 0.6689, 0.516], ["O", 0.5405, 0.4623, 0.9156], ["Si", 0.5169, 0.4898, 0.594], ["N", 0.3975, 0.4003, 0.4666], ["O", 0.7919, 0.7759, 0.6121], ["Si", 0.2388, 0.0625, 0.7011], ["O", 0.1075, 0.0537, 0.4797], ["Sc", 0.476, 0.4959, 0.8556], ["O", 0.9009, 0.9494, 0.7769], ["N", 0.9368, 0.9772, 0.5874], ["Si", 0.1475, 0.6955, 0.6268], ["Sc", 0.5815, 0.0189, 0.9011], ["Sc", 0.9313, 0.1165, 0.6352], ["N", 0.6405, 0.2331, 0.5591], ["Si", 0.2398, 0.3509, 0.8456], ["N", 0.3516, 0.8464, 0.9744], ["O", 0.0529, 0.5176, 0.7114], ["Sc", 0.8185, 0.8399, 0.7374], ["N", 0.18, 0.1876, 0.726], ["Sc", 0.6455, 0.3082, 0.9393], ["Sc", 0.8277, 0.3056, 0.5246], ["N", 0.1498, 0.9992, 0.6629], ["O", 0.2577, 0.917, 0.5408], ["Si", 0.0475, 0.8975, 0.6796], ["Sc", 0.2462, 0.7329, 0.9289], ["Sc", 0.8052, 0.5858, 0.5935], ["O", 0.6627, 0.5119, 0.8358], ["O", 0.8826, 0.4588, 0.5571], ["O", 0.4465, 0.794, 0.731], ["O", 0.4394, 0.7675, 0.5543], ["O", 0.5853, 0.5936, 0.4593], ["Sc", 0.5793, 0.7825, 0.589], ["Sc", 0.8347, 0.673, 0.8126], ["Si", 0.434, 0.8104, 0.8472], ["Sc", 0.5269, 0.2851, 0.5095], ["N", 0.4062, 0.9121, 0.8087], ["O", 0.2855, 0.9647, 0.7352], ["Sc", 0.2366, 0.6483, 0.8292], ["Si", 0.2998, 0.7783, 0.5483], ["O", 0.1496, 0.6294, 0.8845], ["Sc", 0.8324, 0.825, 0.5337], ["Sc", 0.3261, 0.4955, 0.5205], ["O", 0.2419, 0.2385, 0.4935], ["Sc", 0.3574, 0.5538, 0.6749], ["N", 0.8184, 0.4988, 0.6521], ["O", 0.5281, 0.9796, 0.6878], ["O", 0.1064, 0.5731, 0.6042], ["N", 0.0812, 0.5603, 0.475], ["O", 0.5112, 0.4802, 0.783], ["Sc", 0.2764, 0.9987, 0.8477], ["Si", 0.3463, 0.8605, 0.7633], ["Sc", 0.0672, 0.3419, 0.7093], ["O", 0.5422, 0.8413, 0.8798], ["Si", 0.3706, 0.453, 0.7695], ["O", 0.0161, 0.2448, 0.5338], ["Si", 0.1586, 0.2548, 0.5359], ["O", 0.2473, 0.7594, 0.7767], ["Si", 0.647, 0.2554, 0.6116], ["N", 0.1083, 0.0079, 0.8193], ["O", 0.5354, 0.6575, 0.9639], ["Sc", 0.1605, 0.4011, 0.6205], ["N", 0.1709, 0.5933, 0.9763], ["N", 0.0211, 0.3027, 0.642], ["N", 0.3581, 0.1449, 0.6812], ["O", 0.0319, 0.788, 0.6383], ["O", 0.4778, 0.4382, 0.5468], ["N", 0.5789, 0.3866, 0.6264], ["O", 0.3482, 0.9264, 0.4576], ["O", 0.9008, 0.4949, 0.8267], ["N", 0.3982, 0.0902, 0.8904], ["Si", 0.3044, 0.2712, 0.7046], ["Sc", 0.5923, 0.6607, 0.7507], ["Si", 0.8958, 0.8708, 0.6228], ["O", 0.9297, 0.9146, 0.4905], ["O", 0.4019, 0.0057, 0.6156], ["O", 0.8228, 0.1219, 0.5155], ["O", 0.7913, 0.6702, 0.8843], ["O", 0.7495, 0.7254, 0.4951], ["N", 0.3107, 0.4617, 0.8192], ["Sc", 0.6465, 0.453, 0.6816], ["N", 0.3824, 0.4497, 0.984], ["O", 0.3645, 0.599, 0.9133], ["Sc", 0.6582, 0.7463, 0.9177], ["O", 0.3815, 0.3264, 0.7444], ["N", 0.4917, 0.0983, 0.4953], ["Sc", 0.12, 0.4666, 0.9222], ["O", 0.5772, 0.1515, 0.6384], ["O", 0.7376, 0.4745, 0.9515], ["Sc", 0.9785, 0.7003, 0.8949], ["O", 0.2015, 0.1411, 0.5645], ["N", 0.7924, 0.2431, 0.6306], ["O", 0.0723, 0.826, 0.7212], ["O", 0.6615, 0.7869, 0.7066], ["Sc", 0.2944, 0.2032, 0.9422], ["O", 0.3888, 0.5385, 0.6117], ["N", 0.7145, 0.5083, 0.7475], ["O", 0.7045, 0.7588, 0.7853], ["N", 0.9726, 0.7848, 0.8367], ["O", 0.0608, 0.7804, 0.9443], ["Sc", 0.8774, 0.5343, 0.7156], ["O", 0.5002, 0.7803, 0.6454]]}, "definitions": "The barrier for holes is the channel's valence edge less the insulator's, and that for electrons is the insulator's conduction edge less the channel's. By our own rule, the glass's valence edge passes over one filled level for every 20 anions, which in oxides usually puts it 0.2 to 0.7 eV under the highest, and with nitrogen can put it further. Its conduction edge passes over up to as many empty levels that are spread over fewer than ten atoms.", "run_times": ["r²SCAN and HSE06 on the channel's crystal in our DFT code (8 atoms): 227 s on 16 vCPUs (AMD EPYC).", "melt, quench and vibrations of the glass with PET-MAD, 6 runs (112 atoms): 1,580 to 2,376 s each on 4 vCPUs (AMD EPYC, Intel Xeon).", "r²SCAN relaxation of the glass in our DFT code, 6 runs (112 atoms): 109 to 357 s each on 16 vCPUs (AMD EPYC, Intel Xeon).", "levels of the glass in our DFT code, once with HSE06 and twice with dielectric-dependent PBE0, 6 runs (112 atoms): 243 to 431 s each on 16 vCPUs (AMD EPYC, Intel Xeon).", "melt and quench of the insulator on the channel with PET-MAD, 10 runs (238 atoms): 592 to 5,732 s each on 16 vCPUs (AMD EPYC, Intel Xeon).", "r²SCAN relaxation of the stack in our DFT code, 10 runs (238 atoms): 177 to 465 s each on 16 vCPUs (AMD EPYC, Intel Xeon)."]}